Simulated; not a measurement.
{"formula": "NbSe3", "space_group": "P2_1/m", "property": "the elastic constants, and the bulk, shear and Young's moduli", "method": {"name": "small strains, starting from the crystal as relaxed in rev-vdW-DF2", "program": "VASP 6.6.1", "run_in": "rev-vdW-DF2", "as_run": ["VASP strained the relaxed crystal, in rev-vdW-DF2."], "by_quantity": ["bulk modulus: rev-vdW-DF2, Hill's mean"], "in_general": "The cell is strained slightly along each independent direction, its atoms are relaxed, and the elastic constants are read from the stresses, in the ground state's own method and magnetic order. The moduli are Hill's means for a dense polycrystal at 0 K. They say how a perfect crystal gives at first, and nothing of when it yields or breaks. Our DFT code, VASP or ABINIT gives the forces and stresses, and our own scripts fit the constants to them. Outside our DFT code they also relax the atoms, and they correct VASP's stress for its cutoff."}, "notes": ["VASP strained the relaxed crystal, in rev-vdW-DF2."], "caution": "Some of these results are doubtful; see the notes after them.", "values": {"bulk_modulus_in_GPa": 45, "shear_modulus_in_GPa": 26, "Young's_modulus_in_GPa": 65}, "structure": {"cell": {"a": 10.069, "b": 3.486, "c": 15.578, "beta": 108.17}, "sites": [["Nb", "2e", 0.0375, 0.25, 0.3823], ["Nb", "2e", 0.3313, 0.25, 0.0379], ["Nb", "2e", 0.3889, 0.25, 0.7077], ["Se", "2e", 0.1243, 0.25, 0.5676], ["Se", "2e", 0.403, 0.25, 0.2236], ["Se", "2e", 0.462, 0.25, 0.9056], ["Se", "2e", 0.5775, 0.25, 0.4117], ["Se", "2e", 0.7508, 0.25, 0.5841], ["Se", "2e", 0.7801, 0.25, 0.2512], ["Se", "2e", 0.8301, 0.25, 0.0781], ["Se", "2e", 0.8418, 0.25, 0.9247], ["Se", "2e", 0.934, 0.25, 0.7386]], "relaxed_in": "rev-vdW-DF2", "starting_structure": "a measured one from the Crystallography Open Database"}, "notes_on_the_results": {"notes": ["Elastic constants in GPa (atoms relaxed under strains of about 2%, x along a and y in the plane of a and b): C₁₁ = 55.4, C₁₂ = 19.0, C₁₃ = 28.4, C₂₂ = 147, C₂₃ = 23.9, C₃₃ = 96.9, C₄₄ = 31.9, C₅₅ = 23.9, C₆₆ = 18.2, C₁₅ = 1.8, C₂₅ = 4.4, C₃₅ = 17.5, C₄₆ = 12.3.", "A polycrystal, by Hill's mean: bulk modulus 45.3 GPa, shear modulus 25.6 GPa, Young's modulus 64.7 GPa, Poisson's ratio 0.26. The crystal is so anisotropic that the mean is only a rough guide, since Reuss's and Voigt's bounds put the shear modulus between 21.2 and 30.0 GPa.", "A strain moves atoms by up to 0.13 Å, so a constant may depend on the strain's size."]}, "run_times": {"this_calculation": ["The learned potential PET-OMat, finite-difference Hessian to precondition DFT's relaxation, 9 runs (24 atoms): 14 to 17 s each on 4 vCPUs (AMD EPYC), summing to 2.4 min.", "VASP, rev-vdW-DF2 relaxation in a fixed cell for the elastic constants, 9 runs (24 atoms, 408 k-points): from 35 min (4 steps) to 2.2 h (5 steps) on 32 vCPUs, summing to 12 h.", "VASP, rev-vdW-DF2 single point for the elastic constants (24 atoms, 408 k-points): 20 min on 32 vCPUs (AMD EPYC).", "Together these used 409 vCPU-hours."]}}